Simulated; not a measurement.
{"formula": "Fe4Al13", "space_group": "C2/m", "property": "sound speeds, the Debye temperature, and rough estimates of the thermal conductivity", "method": {"name": "Christoffel's equation for sound, starting from the crystal as relaxed in vdW-DF3-opt2", "program": "VASP 6.6.1", "in_general": "The elastic constants, from strained cells in the ground state's own method, give the speeds and the Debye temperature. Cahill's model gives the conductivity of a glass, and Slack's formula a rough one for the crystal, with no scattering calculated and the anharmonicity guessed from Poisson's ratio. In our test on 51 measured crystals, with r²SCAN's elastic constants, Slack's was typically off by a factor of 2.6, either way. The ground state's own program gives the stresses. Our own scripts fit the elastic constants to them, and apply the published formulas."}, "values": {"longitudinal_sound_speed_of_a_polycrystal_in_km/s": null, "shear_sound_speed_of_a_polycrystal_in_km/s": null, "Debye_mean_of_the_sound_speeds_in_km/s": null, "highest_sound_speed_in_any_direction_in_km/s": null, "lowest_sound_speed_in_any_direction_in_km/s": null, "acoustic_impedance_of_a_polycrystal_in_MRayl": null, "Debye_temperature_from_the_elastic_constants_in_K": null, "least_lattice_thermal_conductivity_at_300_K_by_Cahill's_model_in_W/(m_K)": null, "lattice_thermal_conductivity_at_300_K_by_Slack's_formula_in_W/(m_K)": null}, "structure": {"cell": {"a": 15.35, "b": 7.994, "c": 12.379, "beta": 107.7}, "sites": [["Fe", "4i", 0.098, 0, 0.5146], ["Fe", "4i", 0.0988, 0, 0.8763], ["Fe", "4i", 0.4091, 0, 0.5121], ["Fe", "4i", 0.4148, 0, 0.1173], ["Fe", "8j", 0.18, 0.2925, 0.2221], ["Al", "2a", 0, 0, 0], ["Al", "4h", 0, 0.2498, 0.5], ["Al", "4i", 0.0217, 0, 0.6701], ["Al", "4i", 0.1772, 0, 0.2191], ["Al", "4i", 0.1961, 0, 0.7279], ["Al", "4i", 0.2588, 0, 0.5371], ["Al", "4i", 0.2628, 0, 0.9662], ["Al", "4i", 0.4121, 0, 0.7115], ["Al", "4i", 0.4261, 0, 0.9197], ["Al", "4i", 0.435, 0, 0.3268], ["Al", "8j", 0.0077, 0.2332, 0.17], ["Al", "8j", 0.1319, 0.2117, 0.3901], ["Al", "8j", 0.137, 0.2187, 0.0221], ["Al", "8j", 0.178, 0.2802, 0.8344], ["Al", "8j", 0.1854, 0.282, 0.6108]], "relaxed_in": "vdW-DF3-opt2", "starting_structure": "a calculated one from the Materials Project"}, "notes_on_the_results": {"notes": ["Sound, from the elastic constants by VASP's vdW-DF3-opt2: not settled, since a strained cell's calculation failed."]}, "run_times": {"this_calculation": ["The learned potential PET-OMat, finite-difference Hessian to precondition DFT's relaxation, 8 runs (51 atoms): 23 to 35 s each on 4 vCPUs (AMD EPYC), summing to 3.9 min.", "VASP, vdW-DF3-opt2 relaxation in a fixed cell for the elastic constants, 7 runs (51 atoms, 245 k-points): from 98 min (4 steps) to 8.5 h (10 steps) on 32 vCPUs, summing to 33 h.", "VASP, vdW-DF3-opt2 relaxation in a fixed cell for the elastic constants, unfinished (51 atoms, 245 k-points): 13 h on 32 vCPUs (AMD EPYC).", "Together these used 1454 vCPU-hours."]}}